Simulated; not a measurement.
{"formula": "Zn2(SO3)(SO4)", "space_group": "P-1", "property": "refractive index and optical absorption", "method": {"name": "r²SCAN by independent particles, moved to HSE06's gap, without excitons, local fields, phonons or spin–orbit coupling", "program": "dft", "known_error": "In our tests on 54 crystals with direct gaps over 1.2 eV, it missed the refractive index measured below the gap by 3% on average, while Abbe numbers were about a quarter too high, and absorption near the edge was often only half the measured."}, "notes": ["The remaining notes are on the crystal's structure and ground state.", "The gap in r²SCAN is typically 20 to 30% too narrow, by our tests."], "structure": {"cell": {"a": 5.606, "b": 5.762, "c": 9.116, "alpha": 75.12, "beta": 73.52, "gamma": 84.88}, "sites": [["Zn", "2i", 0.1187, 0.2476, 0.016], ["Zn", "2i", 0.2245, 0.1015, 0.534], ["S", "2i", 0.0064, 0.5241, 0.6906], ["S", "2i", 0.4826, 0.9539, 0.8113], ["O", "2i", 0.0268, 0.796, 0.5985], ["O", "2i", 0.0813, 0.5339, 0.8433], ["O", "2i", 0.2098, 0.9787, 0.9001], ["O", "2i", 0.2267, 0.3972, 0.6024], ["O", "2i", 0.387, 0.832, 0.2092], ["O", "2i", 0.408, 0.2626, 0.1034], ["O", "2i", 0.4747, 0.9124, 0.6554]], "relaxed_in": "r²SCAN", "starting_structure": "a calculated one from the Alexandria database"}, "values": {"refractive_index_at_long_wavelengths": 1.71, "electronic_permittivity": 2.93, "refractive_index_at_589_nm": 1.73, "refractive_index_at_589_nm_by_polarisation": {"at 24° from a": 1.68, "at 10° from c": 1.75, "at 19° from b": 1.77}, "birefringence_at_long_wavelengths": 0.087, "birefringence_at_589_nm": 0.092, "abbe_number": 55, "onset_of_direct_absorption_at_1_per_μm_eV": 5.45, "onset_above_band_gap_eV": 0.18, "onset_of_direct_absorption_at_10_per_μm_eV": 6.5, "direct_absorption_at_589_nm_per_μm": 0, "efficiency_of_an_ideal_solar_cell_0.5_μm_thick_by_direct_absorption_percent": 0.0}, "ground_state": {"method": "r²SCAN", "program": "dft", "energy_above_hull_meV_per_atom": 99, "magnetic_order": "none"}, "notes_on_the_results": {"notes": ["Every transition is moved up by 1.16 eV, which makes the least direct gap 5.38 eV, as in HSE06. The band gap in HSE06 is 5.27 eV, and without phonons nothing is absorbed between the two.", "The transition across r²SCAN's least direct gap, at Γ, is weak: its Kane energy 2|p|²/m is 0.27 eV, as a mean over polarisations. The first transition at that point whose mean Kane energy is 1 eV or more lies 1.27 eV higher.", "Some polarisation reaches 1 per μm at 5.38 eV, and at 6.31 eV all of them do, a spread of 0.93 eV. The first polarisation lies at 31° from b and the last at 47° from a, 88° apart.", "Up to 12 eV, the mean ε₂, smoothed by 0.1 eV, has peaks of 0.87 at 6.7 eV, 2.3 at 8.6 eV and 3.4 at 11.3 eV.", "The onsets share the error of HSE06's gap. In our tests on crystals other than halides to which it gave 4 to 6 eV, HSE06 missed 14 measured band gaps by 0.4 eV on average, nearly always too narrow, and 28 edges of absorption by as much, either way."]}, "run_times": {"this_property": ["HSE06 single point with band energies (22 atoms, 24 k-points, bands at 5 k-points): 19 s on 16 vCPUs (AMD EPYC).", "r²SCAN single point with independent-particle optics (22 atoms, 72 k-points, 36-point k-mesh for the optics, 140 bands, k·p interpolation between the k-points): 24 s on 16 vCPUs (AMD EPYC).", "r²SCAN single point with independent-particle optics (22 atoms, 72 k-points, 1 k-point for the optics, 37 empty bands): 13 s on 16 vCPUs (AMD EPYC).", "Together these used 15 vCPU-minutes."]}}